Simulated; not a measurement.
{"material": "amorphous Nb₀.₉Sr₀.₁O₂.₃₅ on GaN", "family": "amorphous insulators on GaN and silicon carbide", "design": {"channel": "GaN", "host": "Nb", "guest": "Sr", "share": 0.1, "nitrogen": 0}, "what": "one periodic stack of amorphous Nb₀.₉Sr₀.₁O₂.₃₅ and GaN(0001), with two interfaces", "formula": "Ga120Nb28Sr3H18N120O82", "method": "Quenched from the melt with the learned potential PET-MAD, and partly relaxed in r²SCAN with the channel's inner planes held. The barriers use this stack's line-up, HSE06 edges for the channel, and dielectric-dependent PBE0 edges for the vibrating glass. The channel is two mirrored halves, whose backs are capped with hydrogen and face each other across a gap.", "check_against_measurements": {"summary": "Barriers for holes were compared with 18 photoemission values from three groups, mostly of simple oxides on GaN. A change of insulator within one group's values was 0.63 eV off, against 1.03 eV for predicting no change, but among the metal oxides alone it was hardly better than predicting no change. Barriers for electrons failed the same check (1.6 eV off, no better than no change), and oxynitrides, the interface's own dipole and the other properties are unchecked.", "properties": {"barrier for holes": {"bar": "missed, with an error in a change of 0.63 eV, where 0.5 was allowed and predicting no change gives 1.03", "least_change_taken_as_resolved": "0.65 eV"}}, "failed": {"barrier for electrons": "an error in a change of 1.63 eV, against a bar of 0.50 and 1.60 for predicting no change"}}, "known_limit": "Against 12 measured cases on GaN and SiC, ten of this method's conduction edges were within about 0.8 eV, as often high as low. MgO's was about 3 eV too low, and that of an oxide of Al and Ti 1.5 eV too high. So a change in the barrier for electrons between insulators was no better than predicting none.", "caveats": ["By our own rule, a cell is partly crystallised if its cations' strongest Bragg peak is over half a perfect crystal's. Glassy ones have 0.15 to 0.4 of it, and some lie between.", "The hybrid's gaps of these glasses can miss those of real films by about 2 eV either way. Silica's is 9.9 eV against a measured 8.9 (Afanas'ev and Stesmans, 2000), and MgO's barriers on GaN are 2.3 eV for holes and 0.1 for electrons, against a measured 1.2 and 2.8 (Supardan and colleagues, 2019)."], "quench_ps": 14.1, "partly_crystallised": false, "strongest_bragg_peak_of_the_cations": 0.469, "barriers_ev": {"electrons": 0.666, "holes": 1.429}, "r2scan_gap_at_one_k_point_ev": 2.199, "largest_force_left_ev_angstrom": 0.081, "structure_from_learned_potential": {"lattice_angstrom": [[9.567, 5.524, 0.0], [-9.567, 5.524, 0.0], [0.0, 0.0, 50.46]], "sites_fractional": [["Ga", 0.9997, 0.4993, 0.5542], ["Ga", 0.17, 0.8383, 0.5562], ["Ga", 0.0006, 0.001, 0.5552], ["Ga", 0.1702, 0.3373, 0.5555], ["Ga", 0.3359, 0.6686, 0.5568], ["Ga", 0.3378, 0.1695, 0.5559], ["Ga", 0.4979, 0.5002, 0.5559], ["Ga", 0.6649, 0.8361, 0.5565], ["Ga", 0.5005, 0.0007, 0.5563], ["Ga", 0.6663, 0.3366, 0.5555], ["Ga", 0.8351, 0.6674, 0.5555], ["Ga", 0.8356, 0.1666, 0.5534], ["N", 0.1681, 0.6694, 0.5444], ["N", 0.336, 0.0028, 0.5428], ["N", 0.1689, 0.1686, 0.5441], ["N", 0.3341, 0.5029, 0.5427], ["N", 0.4998, 0.8351, 0.543], ["N", 0.5003, 0.3362, 0.5424], ["N", 0.6671, 0.6687, 0.5446], ["N", 0.8331, 0.9973, 0.5428], ["N", 0.6673, 0.1686, 0.5439], ["N", 0.8338, 0.5013, 0.5428], ["N", 0.0016, 0.8344, 0.5434], ["N", 0.0031, 0.3343, 0.5418], ["Ga", 0.1676, 0.6675, 0.505], ["Ga", 0.3339, 0.0005, 0.5045], ["Ga", 0.1674, 0.1673, 0.5048], ["Ga", 0.3335, 0.5006, 0.5045], ["Ga", 0.4998, 0.8335, 0.5047], ["Ga", 0.4997, 0.3337, 0.5043], ["Ga", 0.6664, 0.6669, 0.5051], ["Ga", 0.833, 0.9988, 0.5043], ["Ga", 0.6661, 0.1667, 0.5047], ["Ga", 0.8331, 0.5, 0.5043], ["Ga", 0.0006, 0.8334, 0.5046], ["Ga", 0.001, 0.3336, 0.5038], ["N", 0.0, 0.5, 0.4919], ["N", 0.1667, 0.8333, 0.4919], ["N", 0.0, 0.0, 0.4919], ["N", 0.1667, 0.3333, 0.4919], ["N", 0.3333, 0.6667, 0.4919], ["N", 0.3333, 0.1667, 0.4919], ["N", 0.5, 0.5, 0.4919], ["N", 0.6667, 0.8333, 0.4919], ["N", 0.5, 0.0, 0.4919], ["N", 0.6667, 0.3333, 0.4919], ["N", 0.8333, 0.6667, 0.4919], ["N", 0.8333, 0.1667, 0.4919], ["Ga", 0.0, 0.5, 0.4531], ["Ga", 0.1667, 0.8333, 0.4531], ["Ga", 0.0, 0.0, 0.4531], ["Ga", 0.1667, 0.3333, 0.4531], ["Ga", 0.3333, 0.6667, 0.4531], ["Ga", 0.3333, 0.1667, 0.4531], ["Ga", 0.5, 0.5, 0.4531], ["Ga", 0.6667, 0.8333, 0.4531], ["Ga", 0.5, 0.0, 0.4531], ["Ga", 0.6667, 0.3333, 0.4531], ["Ga", 0.8333, 0.6667, 0.4531], ["Ga", 0.8333, 0.1667, 0.4531], ["N", 0.1667, 0.6667, 0.4404], ["N", 0.3333, 1.0, 0.4404], ["N", 0.1667, 0.1667, 0.4404], ["N", 0.3333, 0.5, 0.4404], ["N", 0.5, 0.8333, 0.4404], ["N", 0.5, 0.3333, 0.4404], ["N", 0.6667, 0.6667, 0.4404], ["N", 0.8333, 1.0, 0.4404], ["N", 0.6667, 0.1667, 0.4404], ["N", 0.8333, 0.5, 0.4404], ["N", 0.0, 0.8333, 0.4404], ["N", 1.0, 0.3333, 0.4404], ["Ga", 0.1667, 0.6667, 0.4016], ["Ga", 0.3333, 1.0, 0.4016], ["Ga", 0.1667, 0.1667, 0.4016], ["Ga", 0.3333, 0.5, 0.4016], ["Ga", 0.5, 0.8333, 0.4016], ["Ga", 0.5, 0.3333, 0.4016], ["Ga", 0.6667, 0.6667, 0.4016], ["Ga", 0.8333, 1.0, 0.4016], ["Ga", 0.6667, 0.1667, 0.4016], ["Ga", 0.8333, 0.5, 0.4016], ["Ga", 0.0, 0.8333, 0.4016], ["Ga", 1.0, 0.3333, 0.4016], ["N", 0.0, 0.5, 0.3889], ["N", 0.1667, 0.8333, 0.3889], ["N", 0.0, 0.0, 0.3889], ["N", 0.1667, 0.3333, 0.3889], ["N", 0.3333, 0.6667, 0.3889], ["N", 0.3333, 0.1667, 0.3889], ["N", 0.5, 0.5, 0.3889], ["N", 0.6667, 0.8333, 0.3889], ["N", 0.5, 0.0, 0.3889], ["N", 0.6667, 0.3333, 0.3889], ["N", 0.8333, 0.6667, 0.3889], ["N", 0.8333, 0.1667, 0.3889], ["Ga", 0.0, 0.5, 0.3502], ["Ga", 0.1667, 0.8333, 0.3502], ["Ga", 0.0, 0.0, 0.3502], ["Ga", 0.1667, 0.3333, 0.3502], ["Ga", 0.3333, 0.6667, 0.3502], ["Ga", 0.3333, 0.1667, 0.3502], ["Ga", 0.5, 0.5, 0.3502], ["Ga", 0.6667, 0.8333, 0.3502], ["Ga", 0.5, 0.0, 0.3502], ["Ga", 0.6667, 0.3333, 0.3502], ["Ga", 0.8333, 0.6667, 0.3502], ["Ga", 0.8333, 0.1667, 0.3502], ["N", 0.1667, 0.6667, 0.3375], ["N", 0.3333, 1.0, 0.3375], ["N", 0.1667, 0.1667, 0.3375], ["N", 0.3333, 0.5, 0.3375], ["N", 0.5, 0.8333, 0.3375], ["N", 0.5, 0.3333, 0.3375], ["N", 0.6667, 0.6667, 0.3375], ["N", 0.8333, 1.0, 0.3375], ["N", 0.6667, 0.1667, 0.3375], ["N", 0.8333, 0.5, 0.3375], ["N", 0.0, 0.8333, 0.3375], ["N", 1.0, 0.3333, 0.3375], ["H", 0.3333, 1.0, 0.3173], ["H", 0.1667, 0.1667, 0.3173], ["H", 0.3333, 0.5, 0.3173], ["H", 0.5, 0.8333, 0.3173], ["H", 0.6667, 0.6667, 0.3173], ["H", 0.6667, 0.1667, 0.3173], ["H", 0.8333, 0.5, 0.3173], ["H", 0.0, 0.8333, 0.3173], ["H", 1.0, 0.3333, 0.3173], ["Ga", 0.0025, 0.5052, 0.0016], ["Ga", 0.1682, 0.8357, 0.9999], ["Ga", 0.0032, 0.0041, 0.0002], ["Ga", 0.168, 0.3368, 0.0011], ["Ga", 0.3347, 0.6721, 0.9991], ["Ga", 0.338, 0.1733, 0.9974], ["Ga", 0.4994, 0.5044, 0.0019], ["Ga", 0.6638, 0.8308, 0.9975], ["Ga", 0.5019, 0.0061, 0.9999], ["Ga", 0.6715, 0.338, 0.9996], ["Ga", 0.8339, 0.6693, 0.9993], ["Ga", 0.8365, 0.1687, 0.0014], ["N", 0.1696, 0.6712, 0.013], ["N", 0.3333, 0.0056, 0.0118], ["N", 0.1717, 0.1703, 0.0123], ["N", 0.3319, 0.5056, 0.0136], ["N", 0.5016, 0.8387, 0.0118], ["N", 0.5033, 0.3361, 0.012], ["N", 0.6683, 0.6695, 0.0126], ["N", 0.8317, 0.9982, 0.0115], ["N", 0.6702, 0.1707, 0.013], ["N", 0.8344, 0.5042, 0.0129], ["N", 0.001, 0.8355, 0.013], ["N", 0.0023, 0.3367, 0.0135], ["Ga", 0.1678, 0.6677, 0.0515], ["Ga", 0.333, 0.0011, 0.0508], ["Ga", 0.168, 0.1669, 0.0511], ["Ga", 0.3328, 0.5011, 0.0517], ["Ga", 0.5004, 0.834, 0.0507], ["Ga", 0.5002, 0.3329, 0.051], ["Ga", 0.6677, 0.6678, 0.0512], ["Ga", 0.8327, 0.9988, 0.0509], ["Ga", 0.667, 0.1673, 0.0514], ["Ga", 0.8331, 0.5007, 0.0514], ["Ga", 0.0001, 0.8332, 0.0512], ["Ga", 0.0006, 0.3338, 0.0519], ["N", 0.0, 0.5, 0.0642], ["N", 0.1667, 0.8333, 0.0642], ["N", 0.0, 0.0, 0.0642], ["N", 0.1667, 0.3333, 0.0642], ["N", 0.3333, 0.6667, 0.0642], ["N", 0.3333, 0.1667, 0.0642], ["N", 0.5, 0.5, 0.0642], ["N", 0.6667, 0.8333, 0.0642], ["N", 0.5, 0.0, 0.0642], ["N", 0.6667, 0.3333, 0.0642], ["N", 0.8333, 0.6667, 0.0642], ["N", 0.8333, 0.1667, 0.0642], ["Ga", 0.0, 0.5, 0.1029], ["Ga", 0.1667, 0.8333, 0.1029], ["Ga", 0.0, 0.0, 0.1029], ["Ga", 0.1667, 0.3333, 0.1029], ["Ga", 0.3333, 0.6667, 0.1029], ["Ga", 0.3333, 0.1667, 0.1029], ["Ga", 0.5, 0.5, 0.1029], ["Ga", 0.6667, 0.8333, 0.1029], ["Ga", 0.5, 0.0, 0.1029], ["Ga", 0.6667, 0.3333, 0.1029], ["Ga", 0.8333, 0.6667, 0.1029], ["Ga", 0.8333, 0.1667, 0.1029], ["N", 0.1667, 0.6667, 0.1156], ["N", 0.3333, 1.0, 0.1156], ["N", 0.1667, 0.1667, 0.1156], ["N", 0.3333, 0.5, 0.1156], ["N", 0.5, 0.8333, 0.1156], ["N", 0.5, 0.3333, 0.1156], ["N", 0.6667, 0.6667, 0.1156], ["N", 0.8333, 1.0, 0.1156], ["N", 0.6667, 0.1667, 0.1156], ["N", 0.8333, 0.5, 0.1156], ["N", 0.0, 0.8333, 0.1156], ["N", 1.0, 0.3333, 0.1156], ["Ga", 0.1667, 0.6667, 0.1544], ["Ga", 0.3333, 1.0, 0.1544], ["Ga", 0.1667, 0.1667, 0.1544], ["Ga", 0.3333, 0.5, 0.1544], ["Ga", 0.5, 0.8333, 0.1544], ["Ga", 0.5, 0.3333, 0.1544], ["Ga", 0.6667, 0.6667, 0.1544], ["Ga", 0.8333, 1.0, 0.1544], ["Ga", 0.6667, 0.1667, 0.1544], ["Ga", 0.8333, 0.5, 0.1544], ["Ga", 0.0, 0.8333, 0.1544], ["Ga", 1.0, 0.3333, 0.1544], ["N", 0.0, 0.5, 0.1671], ["N", 0.1667, 0.8333, 0.1671], ["N", 0.0, 0.0, 0.1671], ["N", 0.1667, 0.3333, 0.1671], ["N", 0.3333, 0.6667, 0.1671], ["N", 0.3333, 0.1667, 0.1671], ["N", 0.5, 0.5, 0.1671], ["N", 0.6667, 0.8333, 0.1671], ["N", 0.5, 0.0, 0.1671], ["N", 0.6667, 0.3333, 0.1671], ["N", 0.8333, 0.6667, 0.1671], ["N", 0.8333, 0.1667, 0.1671], ["Ga", 0.0, 0.5, 0.2059], ["Ga", 0.1667, 0.8333, 0.2059], ["Ga", 0.0, 0.0, 0.2059], ["Ga", 0.1667, 0.3333, 0.2059], ["Ga", 0.3333, 0.6667, 0.2059], ["Ga", 0.3333, 0.1667, 0.2059], ["Ga", 0.5, 0.5, 0.2059], ["Ga", 0.6667, 0.8333, 0.2059], ["Ga", 0.5, 0.0, 0.2059], ["Ga", 0.6667, 0.3333, 0.2059], ["Ga", 0.8333, 0.6667, 0.2059], ["Ga", 0.8333, 0.1667, 0.2059], ["N", 0.1667, 0.6667, 0.2186], ["N", 0.3333, 1.0, 0.2186], ["N", 0.1667, 0.1667, 0.2186], ["N", 0.3333, 0.5, 0.2186], ["N", 0.5, 0.8333, 0.2186], ["N", 0.5, 0.3333, 0.2186], ["N", 0.6667, 0.6667, 0.2186], ["N", 0.8333, 1.0, 0.2186], ["N", 0.6667, 0.1667, 0.2186], ["N", 0.8333, 0.5, 0.2186], ["N", 0.0, 0.8333, 0.2186], ["N", 1.0, 0.3333, 0.2186], ["H", 0.3333, 1.0, 0.2388], ["H", 0.1667, 0.1667, 0.2388], ["H", 0.3333, 0.5, 0.2388], ["H", 0.5, 0.8333, 0.2388], ["H", 0.6667, 0.6667, 0.2388], ["H", 0.6667, 0.1667, 0.2388], ["H", 0.8333, 0.5, 0.2388], ["H", 0.0, 0.8333, 0.2388], ["H", 1.0, 0.3333, 0.2388], ["O", 0.355, 0.1879, 0.8655], ["O", 0.9753, 0.2956, 0.778], ["O", 0.8603, 0.2991, 0.6369], ["O", 0.4759, 0.7271, 0.8325], ["O", 0.1975, 0.8764, 0.5923], ["O", 0.9552, 0.2351, 0.8275], ["O", 0.5008, 0.0524, 0.9651], ["Nb", 0.3362, 0.5106, 0.6184], ["O", 0.4662, 0.4745, 0.5922], ["O", 0.6286, 0.3585, 0.7097], ["O", 0.1713, 0.7063, 0.9125], ["O", 0.7546, 0.3318, 0.8038], ["Nb", 0.4181, 0.4427, 0.762], ["O", 0.49, 0.2825, 0.823], ["O", 0.8845, 0.821, 0.6403], ["O", 0.0044, 0.9971, 0.5921], ["O", 0.9991, 0.62, 0.6356], ["O", 0.1782, 0.6354, 0.682], ["O", 0.9807, 0.1469, 0.6373], ["Sr", 0.4108, 0.2102, 0.6872], ["O", 0.0205, 0.0014, 0.964], ["Nb", 0.1516, 0.5817, 0.9362], ["Nb", 0.277, 0.1531, 0.8213], ["O", 0.9819, 0.4617, 0.5901], ["O", 0.1727, 0.9848, 0.8343], ["Sr", 0.5992, 0.0193, 0.8866], ["Nb", 0.1148, 0.3124, 0.8049], ["O", 0.2339, 0.4338, 0.7726], ["O", 0.8768, 0.5161, 0.68], ["Nb", 0.0548, 0.1728, 0.7082], ["Nb", 0.4811, 0.8996, 0.8238], ["O", 0.8986, 0.4102, 0.7347], ["O", 0.147, 0.1634, 0.7939], ["O", 0.9874, 0.4144, 0.92], ["Nb", 0.329, 0.3661, 0.9432], ["O", 0.8474, 0.6906, 0.9628], ["Nb", 0.0144, 0.0036, 0.6278], ["O", 0.0451, 0.5698, 0.7825], ["Nb", 0.4846, 0.6804, 0.9369], ["O", 0.4716, 0.5143, 0.8003], ["O", 0.9986, 0.5047, 0.965], ["O", 0.3417, 0.8159, 0.7957], ["Nb", 0.2303, 0.0698, 0.7514], ["O", 0.5743, 0.0798, 0.8029], ["Nb", 0.0463, 0.5139, 0.6632], ["O", 0.3718, 0.2177, 0.959], ["Nb", 0.567, 0.2598, 0.7933], ["O", 0.697, 0.3433, 0.9627], ["O", 0.5641, 0.3815, 0.7686], ["Nb", 0.8111, 0.147, 0.6628], ["O", 0.6236, 0.7944, 0.962], ["O", 0.4088, 0.0366, 0.913], ["O", 0.2145, 0.4966, 0.8223], ["Nb", 0.7902, 0.3682, 0.7031], ["O", 0.8706, 0.1707, 0.589], ["O", 0.3661, 0.1723, 0.5923], ["O", 0.1373, 0.8698, 0.7636], ["O", 0.4901, 0.527, 0.9192], ["Nb", 0.4252, 0.3414, 0.8868], ["Nb", 0.0658, 0.4404, 0.7534], ["O", 0.1542, 0.8243, 0.9632], ["O", 0.3596, 0.6664, 0.5929], ["Nb", 0.5135, 0.3428, 0.6157], ["O", 0.8639, 0.1973, 0.965], ["O", 0.1777, 0.3244, 0.9645], ["O", 0.38, 0.389, 0.6363], ["O", 0.4661, 0.6808, 0.6361], ["Nb", 0.8422, 0.3204, 0.9446], ["O", 0.2105, 0.6415, 0.7437], ["O", 0.0992, 0.3396, 0.7262], ["O", 0.5424, 0.3215, 0.9103], ["Nb", 0.3963, 0.5318, 0.8312], ["O", 0.1888, 0.2047, 0.6857], ["O", 0.6717, 0.9914, 0.642], ["O", 0.4643, 0.5038, 0.9666], ["O", 0.6946, 0.1821, 0.6843], ["O", 0.25, 0.3054, 0.8334], ["Nb", 0.5269, 0.8574, 0.6185], ["O", 0.2724, 0.5151, 0.9264], ["O", 0.3159, 0.2708, 0.743], ["O", 0.3769, 0.8887, 0.636], ["Nb", 0.7646, 0.1926, 0.8269], ["O", 0.5222, 0.8024, 0.9109], ["Nb", 0.8492, 0.6413, 0.6277], ["O", 0.0607, 0.0517, 0.7336], ["O", 0.3515, 0.1186, 0.7852], ["O", 0.3268, 0.6822, 0.9621], ["O", 0.7292, 0.2384, 0.8578], ["O", 0.486, 0.9846, 0.5932], ["Sr", 0.2103, 0.9253, 0.8816], ["O", 0.8812, 0.0684, 0.6884], ["O", 0.1554, 0.4667, 0.6356], ["O", 0.6741, 0.9934, 0.837], ["Nb", 0.3303, 0.9999, 0.616], ["O", 0.849, 0.667, 0.5922], ["O", 0.691, 0.1932, 0.9225], ["Nb", 0.0073, 0.8432, 0.948], ["O", 0.4711, 0.4936, 0.8622], ["O", 0.469, 0.1867, 0.6373], ["Nb", 0.5088, 0.1666, 0.9372], ["O", 0.0201, 0.8635, 0.9128], ["O", 0.3216, 0.0469, 0.7253], ["Nb", 0.9879, 0.3238, 0.6089], ["O", 0.6454, 0.3546, 0.5912], ["O", 0.1861, 0.0224, 0.6368], ["O", 0.2677, 0.2731, 0.9092], ["O", 0.1736, 0.3595, 0.5926], ["O", 0.9647, 0.3346, 0.6824], ["O", 0.672, 0.4952, 0.6362], ["Nb", 0.1888, 0.7366, 0.7719], ["O", 0.6462, 0.8548, 0.5927], ["O", 0.4921, 0.575, 0.7395], ["O", 0.4029, 0.9277, 0.8522]]}, "structure_after_r2scan": {"lattice_angstrom": [[9.567, 5.524, 0.0], [-9.567, 5.524, 0.0], [0.0, 0.0, 50.46]], "sites_fractional": [["Ga", 0.9986, 0.498, 0.5549], ["Ga", 0.1695, 0.8365, 0.5564], ["Ga", 0.0007, 0.9999, 0.5556], ["Ga", 0.1691, 0.3362, 0.556], ["Ga", 0.3347, 0.6661, 0.5568], ["Ga", 0.3373, 0.1682, 0.5559], ["Ga", 0.4968, 0.4984, 0.5562], ["Ga", 0.6644, 0.8341, 0.5568], ["Ga", 0.5007, 0.999, 0.5564], ["Ga", 0.6654, 0.336, 0.556], ["Ga", 0.8352, 0.666, 0.5557], ["Ga", 0.8355, 0.1656, 0.5543], ["N", 0.167, 0.6676, 0.5444], ["N", 0.3361, 0.0015, 0.543], ["N", 0.1684, 0.1678, 0.5442], ["N", 0.3332, 0.5008, 0.5428], ["N", 0.4992, 0.8333, 0.5432], ["N", 0.4996, 0.3349, 0.5425], ["N", 0.667, 0.6671, 0.5448], ["N", 0.833, 0.9965, 0.5432], ["N", 0.6674, 0.168, 0.5442], ["N", 0.8333, 0.4999, 0.543], ["N", 0.0016, 0.8335, 0.5436], ["N", 0.0025, 0.3335, 0.5422], ["Ga", 0.1673, 0.6671, 0.5051], ["Ga", 0.334, 0.0004, 0.5046], ["Ga", 0.1673, 0.1674, 0.505], ["Ga", 0.3333, 0.5002, 0.5046], ["Ga", 0.4997, 0.8333, 0.5048], ["Ga", 0.4998, 0.3337, 0.5044], ["Ga", 0.6664, 0.6667, 0.5052], ["Ga", 0.833, 0.9989, 0.5045], ["Ga", 0.6662, 0.1668, 0.5049], ["Ga", 0.8331, 0.4998, 0.5044], ["Ga", 0.0005, 0.8333, 0.5047], ["Ga", 0.001, 0.3336, 0.5041], ["N", 0.0, 0.5, 0.4919], ["N", 0.1667, 0.8333, 0.4919], ["N", 0.0, 0.0, 0.4919], ["N", 0.1667, 0.3333, 0.4919], ["N", 0.3333, 0.6667, 0.4919], ["N", 0.3333, 0.1667, 0.4919], ["N", 0.5, 0.5, 0.4919], ["N", 0.6667, 0.8333, 0.4919], ["N", 0.5, 0.0, 0.4919], ["N", 0.6667, 0.3333, 0.4919], ["N", 0.8333, 0.6667, 0.4919], ["N", 0.8333, 0.1667, 0.4919], ["Ga", 0.0, 0.5, 0.4531], ["Ga", 0.1667, 0.8333, 0.4531], ["Ga", 0.0, 0.0, 0.4531], ["Ga", 0.1667, 0.3333, 0.4531], ["Ga", 0.3333, 0.6667, 0.4531], ["Ga", 0.3333, 0.1667, 0.4531], ["Ga", 0.5, 0.5, 0.4531], ["Ga", 0.6667, 0.8333, 0.4531], ["Ga", 0.5, 0.0, 0.4531], ["Ga", 0.6667, 0.3333, 0.4531], ["Ga", 0.8333, 0.6667, 0.4531], ["Ga", 0.8333, 0.1667, 0.4531], ["N", 0.1667, 0.6667, 0.4404], ["N", 0.3333, 1.0, 0.4404], ["N", 0.1667, 0.1667, 0.4404], ["N", 0.3333, 0.5, 0.4404], ["N", 0.5, 0.8333, 0.4404], ["N", 0.5, 0.3333, 0.4404], ["N", 0.6667, 0.6667, 0.4404], ["N", 0.8333, 1.0, 0.4404], ["N", 0.6667, 0.1667, 0.4404], ["N", 0.8333, 0.5, 0.4404], ["N", 0.0, 0.8333, 0.4404], ["N", 1.0, 0.3333, 0.4404], ["Ga", 0.1667, 0.6667, 0.4016], ["Ga", 0.3333, 1.0, 0.4016], ["Ga", 0.1667, 0.1667, 0.4016], ["Ga", 0.3333, 0.5, 0.4016], ["Ga", 0.5, 0.8333, 0.4016], ["Ga", 0.5, 0.3333, 0.4016], ["Ga", 0.6667, 0.6667, 0.4016], ["Ga", 0.8333, 1.0, 0.4016], ["Ga", 0.6667, 0.1667, 0.4016], ["Ga", 0.8333, 0.5, 0.4016], ["Ga", 0.0, 0.8333, 0.4016], ["Ga", 1.0, 0.3333, 0.4016], ["N", 0.0, 0.5, 0.3889], ["N", 0.1667, 0.8333, 0.3889], ["N", 0.0, 0.0, 0.3889], ["N", 0.1667, 0.3333, 0.3889], ["N", 0.3333, 0.6667, 0.3889], ["N", 0.3333, 0.1667, 0.3889], ["N", 0.5, 0.5, 0.3889], ["N", 0.6667, 0.8333, 0.3889], ["N", 0.5, 0.0, 0.3889], ["N", 0.6667, 0.3333, 0.3889], ["N", 0.8333, 0.6667, 0.3889], ["N", 0.8333, 0.1667, 0.3889], ["Ga", 0.0, 0.5, 0.3502], ["Ga", 0.1667, 0.8333, 0.3502], ["Ga", 0.0, 0.0, 0.3502], ["Ga", 0.1667, 0.3333, 0.3502], ["Ga", 0.3333, 0.6667, 0.3502], ["Ga", 0.3333, 0.1667, 0.3502], ["Ga", 0.5, 0.5, 0.3502], ["Ga", 0.6667, 0.8333, 0.3502], ["Ga", 0.5, 0.0, 0.3502], ["Ga", 0.6667, 0.3333, 0.3502], ["Ga", 0.8333, 0.6667, 0.3502], ["Ga", 0.8333, 0.1667, 0.3502], ["N", 0.1667, 0.6667, 0.3375], ["N", 0.3333, 1.0, 0.3375], ["N", 0.1667, 0.1667, 0.3375], ["N", 0.3333, 0.5, 0.3375], ["N", 0.5, 0.8333, 0.3375], ["N", 0.5, 0.3333, 0.3375], ["N", 0.6667, 0.6667, 0.3375], ["N", 0.8333, 1.0, 0.3375], ["N", 0.6667, 0.1667, 0.3375], ["N", 0.8333, 0.5, 0.3375], ["N", 0.0, 0.8333, 0.3375], ["N", 1.0, 0.3333, 0.3375], ["H", 0.3333, 1.0, 0.3173], ["H", 0.1667, 0.1667, 0.3173], ["H", 0.3333, 0.5, 0.3173], ["H", 0.5, 0.8333, 0.3173], ["H", 0.6667, 0.6667, 0.3173], ["H", 0.6667, 0.1667, 0.3173], ["H", 0.8333, 0.5, 0.3173], ["H", 0.0, 0.8333, 0.3173], ["H", 1.0, 0.3333, 0.3173], ["Ga", 0.9987, 0.4988, 0.0013], ["Ga", 0.1659, 0.8339, 0.0001], ["Ga", 0.9992, 0.0, 0.0001], ["Ga", 0.168, 0.3333, 0.0001], ["Ga", 0.3308, 0.6663, 0.9991], ["Ga", 0.3359, 0.1686, 0.9972], ["Ga", 0.4968, 0.4995, 0.0026], ["Ga", 0.6605, 0.826, 0.9982], ["Ga", 0.4993, 0.0009, 0.0007], ["Ga", 0.6684, 0.3333, 0.9994], ["Ga", 0.8312, 0.665, 0.9999], ["Ga", 0.8331, 0.1637, 0.0018], ["N", 0.1657, 0.667, 0.0125], ["N", 0.3321, 0.0027, 0.0121], ["N", 0.1695, 0.1662, 0.0119], ["N", 0.3292, 0.5015, 0.0137], ["N", 0.4977, 0.8329, 0.012], ["N", 0.5009, 0.3311, 0.0121], ["N", 0.6659, 0.6652, 0.013], ["N", 0.8284, 0.9939, 0.012], ["N", 0.6673, 0.1669, 0.0131], ["N", 0.832, 0.499, 0.0128], ["N", 0.9984, 0.8326, 0.0132], ["N", 0.0011, 0.3317, 0.0131], ["Ga", 0.1671, 0.6671, 0.0512], ["Ga", 0.3328, 0.0009, 0.051], ["Ga", 0.1678, 0.1665, 0.0509], ["Ga", 0.3321, 0.5005, 0.0518], ["Ga", 0.4998, 0.833, 0.0509], ["Ga", 0.4999, 0.3321, 0.0511], ["Ga", 0.6673, 0.6672, 0.0514], ["Ga", 0.8323, 0.9982, 0.0511], ["Ga", 0.6666, 0.167, 0.0515], ["Ga", 0.8328, 0.5001, 0.0514], ["Ga", 0.9998, 0.8331, 0.0513], ["Ga", 0.0008, 0.3334, 0.0516], ["N", 0.0, 0.5, 0.0642], ["N", 0.1667, 0.8333, 0.0642], ["N", 0.0, 0.0, 0.0642], ["N", 0.1667, 0.3333, 0.0642], ["N", 0.3333, 0.6667, 0.0642], ["N", 0.3333, 0.1667, 0.0642], ["N", 0.5, 0.5, 0.0642], ["N", 0.6667, 0.8333, 0.0642], ["N", 0.5, 0.0, 0.0642], ["N", 0.6667, 0.3333, 0.0642], ["N", 0.8333, 0.6667, 0.0642], ["N", 0.8333, 0.1667, 0.0642], ["Ga", 0.0, 0.5, 0.1029], ["Ga", 0.1667, 0.8333, 0.1029], ["Ga", 0.0, 0.0, 0.1029], ["Ga", 0.1667, 0.3333, 0.1029], ["Ga", 0.3333, 0.6667, 0.1029], ["Ga", 0.3333, 0.1667, 0.1029], ["Ga", 0.5, 0.5, 0.1029], ["Ga", 0.6667, 0.8333, 0.1029], ["Ga", 0.5, 0.0, 0.1029], ["Ga", 0.6667, 0.3333, 0.1029], ["Ga", 0.8333, 0.6667, 0.1029], ["Ga", 0.8333, 0.1667, 0.1029], ["N", 0.1667, 0.6667, 0.1156], ["N", 0.3333, 1.0, 0.1156], ["N", 0.1667, 0.1667, 0.1156], ["N", 0.3333, 0.5, 0.1156], ["N", 0.5, 0.8333, 0.1156], ["N", 0.5, 0.3333, 0.1156], ["N", 0.6667, 0.6667, 0.1156], ["N", 0.8333, 1.0, 0.1156], ["N", 0.6667, 0.1667, 0.1156], ["N", 0.8333, 0.5, 0.1156], ["N", 0.0, 0.8333, 0.1156], ["N", 1.0, 0.3333, 0.1156], ["Ga", 0.1667, 0.6667, 0.1544], ["Ga", 0.3333, 1.0, 0.1544], ["Ga", 0.1667, 0.1667, 0.1544], ["Ga", 0.3333, 0.5, 0.1544], ["Ga", 0.5, 0.8333, 0.1544], ["Ga", 0.5, 0.3333, 0.1544], ["Ga", 0.6667, 0.6667, 0.1544], ["Ga", 0.8333, 1.0, 0.1544], ["Ga", 0.6667, 0.1667, 0.1544], ["Ga", 0.8333, 0.5, 0.1544], ["Ga", 0.0, 0.8333, 0.1544], ["Ga", 1.0, 0.3333, 0.1544], ["N", 0.0, 0.5, 0.1671], ["N", 0.1667, 0.8333, 0.1671], ["N", 0.0, 0.0, 0.1671], ["N", 0.1667, 0.3333, 0.1671], ["N", 0.3333, 0.6667, 0.1671], ["N", 0.3333, 0.1667, 0.1671], ["N", 0.5, 0.5, 0.1671], ["N", 0.6667, 0.8333, 0.1671], ["N", 0.5, 0.0, 0.1671], ["N", 0.6667, 0.3333, 0.1671], ["N", 0.8333, 0.6667, 0.1671], ["N", 0.8333, 0.1667, 0.1671], ["Ga", 0.0, 0.5, 0.2059], ["Ga", 0.1667, 0.8333, 0.2059], ["Ga", 0.0, 0.0, 0.2059], ["Ga", 0.1667, 0.3333, 0.2059], ["Ga", 0.3333, 0.6667, 0.2059], ["Ga", 0.3333, 0.1667, 0.2059], ["Ga", 0.5, 0.5, 0.2059], ["Ga", 0.6667, 0.8333, 0.2059], ["Ga", 0.5, 0.0, 0.2059], ["Ga", 0.6667, 0.3333, 0.2059], ["Ga", 0.8333, 0.6667, 0.2059], ["Ga", 0.8333, 0.1667, 0.2059], ["N", 0.1667, 0.6667, 0.2186], ["N", 0.3333, 1.0, 0.2186], ["N", 0.1667, 0.1667, 0.2186], ["N", 0.3333, 0.5, 0.2186], ["N", 0.5, 0.8333, 0.2186], ["N", 0.5, 0.3333, 0.2186], ["N", 0.6667, 0.6667, 0.2186], ["N", 0.8333, 1.0, 0.2186], ["N", 0.6667, 0.1667, 0.2186], ["N", 0.8333, 0.5, 0.2186], ["N", 0.0, 0.8333, 0.2186], ["N", 1.0, 0.3333, 0.2186], ["H", 0.3333, 1.0, 0.2388], ["H", 0.1667, 0.1667, 0.2388], ["H", 0.3333, 0.5, 0.2388], ["H", 0.5, 0.8333, 0.2388], ["H", 0.6667, 0.6667, 0.2388], ["H", 0.6667, 0.1667, 0.2388], ["H", 0.8333, 0.5, 0.2388], ["H", 0.0, 0.8333, 0.2388], ["H", 1.0, 0.3333, 0.2388], ["O", 0.29, 0.0948, 0.8656], ["O", 0.88, 0.1966, 0.7884], ["O", 0.8659, 0.2907, 0.6392], ["O", 0.4395, 0.6548, 0.8325], ["O", 0.2001, 0.8715, 0.5924], ["O", 0.8973, 0.1739, 0.8369], ["O", 0.491, 0.0274, 0.965], ["Nb", 0.3298, 0.5096, 0.6187], ["O", 0.4635, 0.4729, 0.5923], ["O", 0.5902, 0.3012, 0.7068], ["O", 0.1498, 0.6715, 0.9156], ["O", 0.679, 0.2601, 0.7986], ["Nb", 0.3177, 0.3293, 0.7638], ["O", 0.4198, 0.1935, 0.8222], ["O", 0.8861, 0.8159, 0.6402], ["O", 0.009, 0.9945, 0.5925], ["O", 0.9814, 0.6008, 0.6398], ["O", 0.1642, 0.6153, 0.685], ["O", 0.9867, 0.1395, 0.6385], ["Sr", 0.3818, 0.1206, 0.6854], ["O", 0.9981, 0.9892, 0.9638], ["Nb", 0.1383, 0.5404, 0.9364], ["Nb", 0.2058, 0.0578, 0.8253], ["O", 0.9783, 0.4611, 0.591], ["O", 0.1153, 0.8854, 0.8369], ["Sr", 0.579, 0.9879, 0.8851], ["Nb", 0.0506, 0.2301, 0.8148], ["O", 0.1389, 0.3181, 0.779], ["O", 0.8634, 0.482, 0.6856], ["Nb", 0.0343, 0.0842, 0.7145], ["Nb", 0.4399, 0.8237, 0.8224], ["O", 0.8247, 0.3249, 0.7397], ["O", 0.0523, 0.0622, 0.8063], ["O", 0.9733, 0.3792, 0.9199], ["Nb", 0.3324, 0.3563, 0.9418], ["O", 0.8429, 0.6767, 0.9635], ["Nb", 0.0198, 0.9974, 0.6281], ["O", 0.9868, 0.4776, 0.7889], ["Nb", 0.4789, 0.665, 0.9379], ["O", 0.3999, 0.4267, 0.7988], ["O", 0.9891, 0.4794, 0.9648], ["O", 0.2937, 0.7202, 0.7953], ["Nb", 0.1708, 0.9568, 0.7518], ["O", 0.5074, 0.0004, 0.7993], ["Nb", 0.0307, 0.4921, 0.6667], ["O", 0.3665, 0.2, 0.9584], ["Nb", 0.4892, 0.1674, 0.7917], ["O", 0.6866, 0.3262, 0.9625], ["O", 0.4584, 0.2667, 0.7648], ["Nb", 0.8278, 0.1323, 0.6652], ["O", 0.6157, 0.7793, 0.9631], ["O", 0.3873, 0.9972, 0.9133], ["O", 0.1668, 0.4259, 0.8276], ["Nb", 0.7569, 0.3179, 0.7043], ["O", 0.8682, 0.1694, 0.5899], ["O", 0.3636, 0.1687, 0.5923], ["O", 0.086, 0.7606, 0.7624], ["O", 0.4915, 0.5141, 0.9213], ["Nb", 0.3746, 0.2638, 0.8835], ["Nb", 0.9718, 0.3228, 0.7594], ["O", 0.1535, 0.8361, 0.9638], ["O", 0.349, 0.6563, 0.5928], ["Nb", 0.5084, 0.3419, 0.6161], ["O", 0.8438, 0.1745, 0.965], ["O", 0.1809, 0.3216, 0.9636], ["O", 0.3712, 0.3822, 0.6355], ["O", 0.4648, 0.6788, 0.6364], ["Nb", 0.8235, 0.2954, 0.944], ["O", 0.1272, 0.5114, 0.747], ["O", 0.987, 0.2049, 0.7345], ["O", 0.5042, 0.2754, 0.9075], ["Nb", 0.3506, 0.4585, 0.8316], ["O", 0.1769, 0.1475, 0.6923], ["O", 0.6809, 0.9837, 0.6417], ["O", 0.4571, 0.4843, 0.9676], ["O", 0.6856, 0.1411, 0.6849], ["O", 0.204, 0.2347, 0.8378], ["Nb", 0.5344, 0.8585, 0.6197], ["O", 0.271, 0.4942, 0.9243], ["O", 0.1867, 0.1469, 0.747], ["O", 0.3866, 0.895, 0.6372], ["Nb", 0.716, 0.1285, 0.8203], ["O", 0.5125, 0.7845, 0.9117], ["Nb", 0.8449, 0.6343, 0.6278], ["O", 0.0078, 0.9159, 0.7289], ["O", 0.2598, 0.02, 0.7875], ["O", 0.3139, 0.6546, 0.9622], ["O", 0.6596, 0.1703, 0.8494], ["O", 0.491, 0.985, 0.5934], ["Sr", 0.1744, 0.8475, 0.8832], ["O", 0.8827, 0.0333, 0.6881], ["O", 0.1509, 0.4626, 0.6368], ["O", 0.6383, 0.93, 0.8295], ["Nb", 0.3369, 0.9986, 0.6151], ["O", 0.8544, 0.6618, 0.5922], ["O", 0.6713, 0.1694, 0.9216], ["Nb", 0.997, 0.8344, 0.9485], ["O", 0.4373, 0.4241, 0.8612], ["O", 0.4688, 0.1835, 0.6369], ["Nb", 0.4874, 0.1313, 0.9368], ["O", 0.0047, 0.8445, 0.9132], ["O", 0.3027, 0.982, 0.7295], ["Nb", 0.9857, 0.3236, 0.6098], ["O", 0.6419, 0.3557, 0.5914], ["O", 0.1899, 0.0125, 0.6377], ["O", 0.2458, 0.2466, 0.9085], ["O", 0.1684, 0.3551, 0.5932], ["O", 0.9575, 0.3086, 0.6849], ["O", 0.666, 0.4948, 0.6365], ["Nb", 0.132, 0.6275, 0.774], ["O", 0.6436, 0.8459, 0.5929], ["O", 0.3696, 0.4518, 0.7396], ["O", 0.3736, 0.86, 0.8515]]}, "definitions": "The barrier for holes is the channel's valence edge less the insulator's, and that for electrons is the insulator's conduction edge less the channel's. By our own rule, the glass's valence edge passes over one filled level for every 20 anions, which in oxides usually puts it 0.2 to 0.7 eV under the highest, and with nitrogen can put it further. Its conduction edge passes over up to as many empty levels that are spread over fewer than ten atoms.", "run_times": ["r²SCAN and HSE06 on the channel's crystal (4 atoms): 11 s on 16 vCPUs (Intel Xeon).", "melt, quench and vibrations of the glass with PET-MAD, 6 runs (97 atoms): 1,861 to 2,448 s each on 4 vCPUs (AMD EPYC).", "r²SCAN relaxation of the glass in the DFT code, 6 runs (97 atoms): 264 to 1,268 s each on 16 vCPUs (AMD EPYC, Intel Xeon).", "levels of the glass in the DFT code, once with HSE06 and twice with dielectric-dependent PBE0, 6 runs (97 atoms): 247 to 549 s each on 16 vCPUs (AMD EPYC).", "melt and quench of the insulator on the channel with PET-MAD, 10 runs (281 atoms): 1,310 to 5,133 s each on 16 vCPUs (AMD EPYC).", "r²SCAN relaxation of the stack in the DFT code, 10 runs (371 atoms): 496 to 934 s each on 16 vCPUs (AMD EPYC, Intel Xeon)."]}